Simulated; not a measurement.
{"step": "CH3C* → CH2C* + H*", "face": "tetragonal WSi₂(112)", "about": "Part of a network of reactions for the thermal atomic layer deposition of WSi2 on itself. The slab was cut from the crystal at rev-vdW-DF2's lattice (a = 3.226, c = 7.858 Å), and is 8.4 Å thick, with its lowest 57% of atoms held and Si outermost. In rev-vdW-DF2 it had the lowest surface energy of 19 endings of 9 low-index faces that aren't polar, each in its smallest cell, at chemical potentials midway between those of the film's equilibria with its two neighbouring solids. In rev-vdW-DF2's tests of this slab with Cl, CO and an adatom, a finer k-mesh than the energies' moved an energy of adsorption by up to 0.005 eV (0.3%), a wider cell (where the site was the same) by 0.04 eV (2.4%), and more held layers by 0.09 eV (5.5%), where the percentages are of those energies' mean size. Its outer atoms shift off their symmetric places, in patterns that lie within 0.02 eV a cell of one another. The film is taken to be this form of the crystal, though it may grow in another, or be amorphous.", "method": "Plane-wave PAW DFT in our DFT code. rev-vdW-DF2 made the structures and vibrations, from starts that learned potentials proposed, and r²SCAN+rVV10, optB88-vdW and RPBE are single points on those structures. optB88-vdW is close kin to rev-vdW-DF2, so their agreement shows little, and RPBE has no dispersion, so it binds large fragments too weakly. A star marks what is adsorbed. Each fragment is alone in its cell on a clean face, where a film that grows is crowded and rough. Energies are electronic, with no zero-point energy unless they say so. The slab is W24Si60, with its lowest 48 atoms held, in a cell of 1.24 nm² by 25 Å, with a dipole correction. Its k-mesh is 2×2 shifted for structures and 3×3 for energies, which are extrapolated from a Gaussian smearing of 0.2 eV. Each energy had a search for lower electronic states. rev-vdW-DF2's also tested for a magnet, and the other methods have spin only where it found one. Wavenumbers are with the slab held still, so by the reduced mass the stretch of a bond to one of its atoms is too low, by up to about half where that atom is much the lighter. Reactants and products are each at their lowest found, and apart, from runs that aren't among those timed here. Atoms count as bonded within 1.22 times the sum of their covalent radii plus 0.1 Å, and hollows of different stacking aren't told apart.", "search": "The learned potential PET-MAD began 18 scans and 40 guesses with the bonds half made, and refined the lowest, which it also tried at 24 other places. Another learned potential climbed from 32 copies of the lowest tops. DFT tried 1 of the lowest paths, and a lower one may exist. Moves between sites and conformers are taken to be faster than the step. One calculator jumped between all these structures, which is the likely cause of any warning on its trajectory's energy.", "known_errors": ["Against 15 barriers of small molecules on Ru, Rh, Ir and NiAl, derived from measurements (three are those of functionals that match molecular beams, one of them RPBE), the mean absolute error was 0.41 eV (46% of the mean size) in rev-vdW-DF2, 0.50 (55%) in r²SCAN+rVV10, 0.35 (39%) in optB88-vdW and 0.16 (18%) in RPBE. On average rev-vdW-DF2 put the 7 from the gas 0.56 eV (77%) too low, the 5 splittings on the surface 0.29 eV (31%) too low and the 3 recombinations 0.28 eV (22%) too high. In rev-vdW-DF2, 29 differences between them of over 0.2 eV (0.87 on average) were 58% off, and 86% had the right sign. So rev-vdW-DF2 missed our pass mark (0.2 eV and 25%, with differences under 50% off and 85% right in sign). RPBE met it. Trends between faces are barely tested. No measured case had a halogen, a precursor or a large ligand, or was on Mo or a silicide.", "A random 162 steps were searched again on PET-MAD alone, about three times as hard and from another seed. In rev-vdW-DF2 its top was over 0.1 eV lower (about 14% of a typical barrier) in 24, and that much higher in 11. Only 10 of the lower ones were converged saddles that lead to the products, and those were at most 0.5 eV lower.", "As a test of the program alone, VASP made r²SCAN+rVV10 single points on the same structures for 1099 steps of smaller fragments without spin. Its barriers differed from our DFT code's by a mean 0.004 eV (0.6% of their mean size), and by at most 0.03."], "outcome": "The top is a saddle that was converged on DFT's forces, with a negative curvature along its mode. DFT relaxations from its two sides gave the structures before and after it. Those could stop at 0.05 eV/Å, so either may be a shelf and no true minimum.", "top_above_the_reactants_eV": {"rev-vdW-DF2": 1.28, "r²SCAN+rVV10": 1.37, "optB88-vdW": 1.29, "RPBE": 1.34, "range": "0.09 eV, 7% of their mean size (0.09 eV without RPBE)"}, "reaction_energy_eV": {"rev-vdW-DF2": 0.15, "r²SCAN+rVV10": 0.09, "optB88-vdW": 0.17, "RPBE": 0.26, "range": "0.17 eV, 101% of their mean size (0.08 eV without RPBE)", "signs": "agree"}, "rates": {"about": "By transition-state theory, at kT/h over the highest in free energy of the top and the two sides, with no tunnelling, diffusion or count of equivalent paths. Where two fragments meet, a constant is per site, and is to be multiplied by both coverages. The adsorbate's atoms vibrate harmonically on a rigid slab, with imaginary modes and those under 50 cm⁻¹ raised to that, which understates the entropy of what is loosely bound.", "°C": [200, 300, 400], "forward": {"rev-vdW-DF2_zero_point_change_to_the_top_eV": -0.18, "rev-vdW-DF2_prefactor_over_the_top_at_300_°C_per_s": "6.0e+12", "log10_rate_constant_per_s": {"rev-vdW-DF2": [1.0, 3.1, 4.6], "r²SCAN+rVV10": [0.1, 2.4, 4.0], "optB88-vdW": [0.9, 3.0, 4.5], "RPBE": [0.4, 2.6, 4.2], "range": [0.9, 0.7, 0.6], "range_without_RPBE": [0.9, 0.7, 0.6]}}, "backward": {"rev-vdW-DF2_zero_point_change_to_the_top_eV": -0.09, "rev-vdW-DF2_prefactor_over_the_top_at_300_°C_per_s": "1.6e+13", "log10_rate_constant_per_s": {"rev-vdW-DF2": [2.0, 4.0, 5.5], "r²SCAN+rVV10": [0.4, 2.7, 4.3], "optB88-vdW": [2.1, 4.1, 5.5], "RPBE": [2.6, 4.5, 5.8], "range": [2.2, 1.8, 1.5], "range_without_RPBE": [1.7, 1.4, 1.2]}}}, "in_rev-vdW-DF2": {"apart": {"CH3C*": "C to 2 Si and 1 W", "CH2C*": "C to 2 Si and 1 W; C to 1 W", "H*": "H to 1 Si"}, "along_the_path": {"before": {"eV_against_the_top_on_the_structures_mesh": -1.27, "parting_C2–H4_Å": 1.1, "bonded": "C to 2 Si and 1 W"}, "top": {"eV_against_the_top_on_the_structures_mesh": 0.0, "parting_C2–H4_Å": 1.65, "bonded": "C to 2 Si and 1 W; H to 1 Si"}, "after": {"eV_against_the_top_on_the_structures_mesh": -1.26, "parting_C2–H4_Å": 2.59, "bonded": "C to 2 Si and 1 W; C to 1 W; H to 1 Si"}}, "at_the_top": {"bonds_to_the_slab_Å": {"C1–Si(s)": [1.88, 1.96], "C1–W(s)": [2.27], "H4–Si(s)": [1.65]}, "own_bonds_Å": {"C1–C2": 1.42, "C2–H3": 1.1, "C2–H5": 1.1}, "bader_charge_e": -1.78, "bader_charges_e": {"C1": -1.48, "C2": -0.02, "H3": 0.05, "H4": -0.38, "H5": 0.04}, "work_function_eV": {"clean": 4.63, "with_it": 4.33}, "d_band_centre_of_the_bonded_atoms_when_clean_eV": -0.31, "largest_move_of_a_slab_atom_Å": 0.53, "wavenumbers_cm-1": "1146i 155 272 341 403 429 568 879 966 1029 1204 1396 1437 2979 3059", "structure_Å": "C1 0.00 0.00 0.59; C2 -0.48 -0.50 1.83; H3 -1.29 0.01 2.38; H4 -1.40 -1.84 1.53; H5 0.21 -1.07 2.47; W(s) 0.09 -1.29 -1.27; Si(s) -0.88 1.28 -0.46; Si(s) 1.88 0.16 0.08; Si(s) -1.68 -2.57 0.07"}}, "doubts": ["Some of these results are doubtful; see the notes after them."], "notes_on_the_results": {"doubts": ["CH2C* moves distant atoms of the slab by up to 0.43 Å, so its energy may include a change of the face itself."]}, "run_times": ["a search for a fragment's poses with the learned potential PET-MAD (89 atoms): 216 s on 16 vCPUs (Intel Xeon).", "a search for a step's saddles with the learned potential PET-MAD (89 atoms): 1,890 s on 16 vCPUs (Intel Xeon).", "rev-vdW-DF2 search for a saddle and its ends in our DFT code, with the learned potential PET-MAD choosing the steps (89 atoms): 333 s on 16 vCPUs (AMD EPYC).", "rev-vdW-DF2 relaxation of a slab in our DFT code (84 atoms): 26 s on 16 vCPUs (AMD EPYC).", "rev-vdW-DF2 single point on a slab in our DFT code, with a search for lower electronic states, 3 runs (84 to 89 atoms): 16 to 1,037 s each on 16 vCPUs (AMD EPYC, Intel Xeon).", "r²SCAN+rVV10 single point on a slab in our DFT code, with a search for lower electronic states, 2 runs (84 to 89 atoms): 82 to 208 s each on 16 vCPUs (AMD EPYC).", "optB88-vdW single point on a slab in our DFT code, with a search for lower electronic states, 2 runs (84 to 89 atoms): 29 to 58 s each on 16 vCPUs (AMD EPYC, Intel Xeon).", "RPBE single point on a slab in our DFT code, with a search for lower electronic states, 2 runs (84 to 89 atoms): 19 to 171 s each on 16 vCPUs (AMD EPYC, Intel Xeon).", "searches for saddles and their ends with a learned potential, and not DFT (89 atoms): 34 s on one shared H100.", "rev-vdW-DF2 force constants of an adsorbate by finite differences in our DFT code (89 atoms): 460 s on 16 vCPUs (AMD EPYC)."]}